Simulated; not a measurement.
{"formula": "Ba9In3O2", "space_group": "P-3m1", "property": "magnetic moments under pressure", "method": {"name": "r²SCAN, from cells of slightly less and more volume with the shape and atoms relaxed, at 0 K", "program": "dft", "known_error": "In our tests of r²SCAN on three strongly magnetic metals, the net moment's fall with pressure was within 12% of the measured one in two of them, but three times too small in YFe₂, and in 29 crystals whose d ln m/d ln V was 1 or more, another meta-GGA found no magnetic order in half, and typically differed by a factor of two in the rest."}, "notes": ["The remaining notes are on the crystal's structure and ground state.", "r²SCAN can give a metal moments that are too large, or that the real one lacks, and can choose the wrong order."], "caution": "Some of these results are doubtful; see the notes after them.", "values": {"log_moment_slope_with_log_volume": 1.68, "hydrostatic_bulk_modulus_GPa": 24.5}, "structure": {"cell": {"a": 7.89, "c": 9.676}, "sites": [["Ba", "3e", 0.5, 0, 0], ["Ba", "6i", 0.1735, 0.8265, 0.3231], ["In", "1a", 0, 0, 0], ["In", "2d", "1/3", "2/3", 0.6642], ["O", "2d", "1/3", "2/3", 0.1674]], "relaxed_in": "r²SCAN", "starting_structure": "a calculated one from the Alexandria database"}, "ground_state": {"method": "r²SCAN", "program": "dft", "energy_above_hull_meV_per_atom": 33, "magnetic_order": "ferromagnetic", "kind_of_order_is_decided_in_this_method": false}, "notes_on_the_results": {"notes": ["With 2% less and more volume (steps of 0.02 in ln V), and the shape and atoms relaxed, in the same magnetic order, the pressure changes by +0.51 and −0.47 GPa, which is a bulk modulus of 24.5 GPa. Each 1% of volume changes a by 0.34% and c by 0.33%.", "The integral of the spin density's size, which is 0.16 μB per atom, changes by −2.87% when squeezed and by +3.83% when stretched, so d ln m/d ln V is 1.68. The net moment changes by −0.061 and +0.081 μB per formula unit.", "Its elastic constants didn't settle whether the structure is mechanically stable, and these results are for it with its symmetry kept.", "The remaining notes are on the crystal's structure and ground state.", "The magnetic order is undecided, since a rougher run with opposed spins, which are slight within the atomic spheres, ended near or below parallel spins and wasn't followed up."]}, "run_times": {"this_property": ["r²SCAN relaxation in a fixed cell, 5 runs (14 atoms, 240 k-points, spin-polarised): from 61 s (2 steps) to 1.7 min (3 steps) on 16 vCPUs (AMD EPYC), summing to 6.3 min."]}}